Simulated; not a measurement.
{"formula": "La2Ni4CuGa3", "space_group": "P-4m2", "property": "orbital make-up of the electronic states", "method": {"name": "r²SCAN, with Löwdin's projections of the states", "program": "our DFT code", "known_error": "In our tests on 61 crystals, our DFT code and VASP agreed within 0.05 eV on a centre and 1 point on a share nine times in ten, but another choice of orbitals often changes a share by 10 to 60% of itself, and typically moves a centre by 0.1 eV, or by 0.3 for an early metal's d and 0.7 for a metal's p."}, "notes": ["Our DFT code projects the states on free atoms' orbitals, made orthogonal by Löwdin's method, and our own script averages over energy, so counts and shares are approximate.", "A shell's centre is the mean energy of the middle 80% of its filled states, over all its element's atoms, and its marks are the means around their 10% and 90% points. Its count includes its share of the bonds, so a formally empty shell has one too.", "Energies are from the Fermi level, and states are counted down to −12 eV, or −17 for La 5d, Ga 4s and Ga 4p. A shell may have gaps between its marks, so its centre is a mean and needn't be a level. Weight in a distant band can pull a mark far out, and the centre too.", "Densities of states are of both spins, and are converged to about 5%, except beside narrow peaks and in dips. Those at the Fermi level are averaged over about 0.1 eV, so beside a steep edge they take in its tail.", "The rest of the states lies in shells that aren't named, such as most elements' outer s, or in no orbital, as between the atoms. Most metals' empty p shells aren't projected on, so their neighbours' counts and shares take in part of that weight.", "The d shell of La is wide enough to take in part of the neighbours' states, so its weight in the filled states and at the Fermi level can be too high.", "The f shell of La is empty in the free atom, so its count is mixed in from other states, and its weight in the filled states and at the Fermi level depends much on the projection."], "values": {"filled_shells": {"La 5d": {"electrons_per_atom": 2.2, "centre_eV": -2.64, "lower_mark_eV": -6.7, "upper_mark_eV": -0.4}, "La 4f": {"electrons_per_atom": 0.2, "centre_eV": -1.73, "lower_mark_eV": -4.1, "upper_mark_eV": -0.3}, "Ni 3d": {"electrons_per_atom": 8.9, "centre_eV": -1.78, "lower_mark_eV": -3.0, "upper_mark_eV": -0.9}, "Cu 3d": {"electrons_per_atom": 9.7, "centre_eV": -3.0, "lower_mark_eV": -3.6, "upper_mark_eV": -1.5}, "Ga 4s": {"electrons_per_atom": 1.3, "centre_eV": -6.72, "lower_mark_eV": -8.1, "upper_mark_eV": -2.7}, "Ga 4p": {"electrons_per_atom": 2.4, "centre_eV": -2.71, "lower_mark_eV": -6.1, "upper_mark_eV": -0.5}}, "states_at_the_fermi_level_per_eV_per_atom": 0.68, "mean_states_per_eV_per_atom_in_ranges_from_the_fermi_level": {"−1.5 to 0 eV": 1.2, "−0.3 to 0 eV": 0.76, "0 to 0.3 eV": 0.7, "0 to 1.5 eV": 0.6}, "shares_at_the_fermi_level_percent": {"Ni 3d": 37, "Ga 4p": 27, "La 5d": 21, "La 4f": 3, "Ga 4s": 2, "Cu 3d": 2, "the rest": 9}, "states_at_the_fermi_level_per_eV_per_atom_of_its_element": {"La 5d": 0.7, "La 4f": 0.088, "Ni 3d": 0.63, "Cu 3d": 0.12, "Ga 4s": 0.055, "Ga 4p": 0.6}}, "structure": {"cell": {"a": 4.17, "c": 9.808}, "sites": [["La", "2g", 0, 0.5, 0.2501], ["Ni", "1a", 0, 0, 0], ["Ni", "1b", 0.5, 0.5, 0], ["Ni", "2g", 0, 0.5, 0.6308], ["Cu", "1c", 0.5, 0.5, 0.5], ["Ga", "1d", 0, 0, 0.5], ["Ga", "2g", 0, 0.5, 0.8807]], "relaxed_in": "r²SCAN", "starting_structure": "a calculated one from the Alexandria database"}, "ground_state": {"method": "r²SCAN", "program": "our DFT code", "energy_above_hull_meV_per_atom": 40, "magnetic_order": "none"}, "notes_on_the_results": {"notes": ["Within 1.5 eV of the Fermi level the density of states, per eV and atom and averaged over about 0.1 eV, is highest (3.69) at the lower end of that range. Within 1.5 eV of the Fermi level it is lowest (0.40) at the upper end of that range."]}, "run_times": {"this_property": ["Our DFT code, r²SCAN single point with density of states (10 atoms, 324 k-points, 1,792-point k-mesh for the density of states): 39 s on 16 vCPUs (AMD EPYC)."]}}